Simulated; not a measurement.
{"formula": "LuCu2ScO2Se2", "space_group": "P4mm", "property": "effective masses", "method": {"name": "r²SCAN without spin–orbit coupling or phonons, as the bare bands' conductivity masses, averaged over each edge's carriers at 300 K", "program": "The DFT code and BoltzTraP2 26.3.1", "known_error": "In our tests against HSE06 with spin–orbit coupling, r²SCAN's mean masses were 8% off for the electrons of 12 semiconductors and 13% off for the holes of nine, which were mostly too light."}, "notes": ["A carrier's mass is the harmonic mean over directions.", "The distance to the next band is the least at one k-point, among the states within 0.1 eV of the edge.", "r²SCAN puts lutetium's filled 4f level too high, so it may form the valence top here or mix into it, where a real crystal's doesn't.", "Coordinates of k are in the reciprocal axes of the conventional cell.", "The remaining notes are on the crystal's structure and ground state.", "r²SCAN puts Cu's and Ag's filled d levels too high, so such a compound's gap is typically 0.6 to 1.1 eV too narrow, and can close."], "caution": "Some of these results are doubtful; see the notes after them.", "values": {"electron_mass_mₑ": 1.5, "electron_masses_by_direction_mₑ": {"in the ab plane": 3.2, "along c": 0.72}, "electron_density_of_states_mass_mₑ": 3.5, "effective_density_of_conduction_states_at_300_K_per_cm3": 1.6e+20, "conduction_bottom_at": "near k = (0.48, 0.43, 0)", "distance_to_the_next_conduction_band_eV": 0.69, "hole_mass_mₑ": 0.79, "hole_masses_by_direction_mₑ": {"in the ab plane": 0.58, "along c": 2.9}, "hole_density_of_states_mass_mₑ": 3.7, "effective_density_of_valence_states_at_300_K_per_cm3": 1.8e+20, "valence_top_at": "Γ", "distance_to_the_next_valence_band_eV": 0.0}, "structure": {"cell": {"a": 3.741, "c": 8.732}, "sites": [["Lu", "1a", 0, 0, 0], ["Cu", "2c", 0.5, 0, 0.3781], ["Sc", "1b", 0.5, 0.5, 0.7607], ["O", "2c", 0.5, 0, 0.8695], ["Se", "1a", 0, 0, 0.565], ["Se", "1b", 0.5, 0.5, 0.1842]], "relaxed_in": "r²SCAN", "starting_structure": "a calculated one from the Open Quantum Materials Database"}, "ground_state": {"method": "r²SCAN", "program": "dft", "energy_above_hull_meV_per_atom": 54, "magnetic_order": "none"}, "notes_on_the_results": {"notes": ["Two bands meet at the valence top, to within 5 meV.", "HSE06 puts the conduction bottom at M, so the electrons' masses may differ from these."]}, "run_times": {"this_property": ["r²SCAN single point with band energies, 2 runs (8 atoms, 72 k-points): 10 s (bands at 2 k-points) and 16 s (bands at 56 k-points) on 4 vCPUs (Intel Xeon).", "r²SCAN single point with band energies, 5 runs (8 atoms, 72 k-points): from 14 s (bands at 252 k-points) to 24 s (bands at 320 k-points) on 16 vCPUs (Intel Xeon), summing to 99 s.", "BoltzTraP2, band interpolation and Boltzmann transport (8 atoms, 3 bands, 767 irreducible k-points): 33 s on 4 vCPUs (AMD EPYC).", "Together these used 30 vCPU-minutes."]}}